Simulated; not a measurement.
{"material": "amorphous Ta₆₂Nb₂₄La₁₄ oxide", "nominal_atomic_percent": {"La": 4.17, "Nb": 7.14, "O": 70.24, "Ta": 18.45}, "how_its_cells_were_made": "The learned potential PET-MAD-S 1.6 cooled 6 melts of about 101 atoms (starting temperature 4100 to 4400 K) at 89 to 96 K/ps, with its pressure corrected to DFT's, to 45% of their starting temperature, and then to 300 K in a few ps. VASP, in r²SCAN+rVV10 without spin, then relaxed each glass's atoms and volume at 0 K. Springs kept the hot anions from pairing. So fast a quench leaves more disorder than a real glass has, and the composition may really crystallise or unmix.", "cell": "Number 6 of 6. One cell's values scatter about the glass's.", "atoms_in_the_cell": {"La": 4, "Nb": 7, "O": 71, "Ta": 19}, "structure": {"method": "A learned potential's quench, last relaxed in r²SCAN+rVV10 by our DFT code.", "cubic_cell_side_angstrom": 11.159, "positions_angstrom": {"La": [[1.4, 4.11, 0.55], [6.33, 6.28, 5.69], [11.15, 3.01, 7.12], [5.69, 3.35, 10.74]], "Nb": [[3.12, 9.04, 9.36], [10.94, 9.11, 11.05], [4.54, 9.81, 5.97], [7.75, 9.53, 5.48], [3.12, 3.84, 8.34], [3.1, 0.81, 10.92], [9.19, 3.22, 10.34]], "O": [[7.32, 0.38, 10.86], [8.36, 7.97, 6.34], [9.94, 1.77, 0.42], [9.87, 4.15, 8.62], [6.04, 10.49, 1.93], [7.88, 3.51, 0.69], [1.74, 8.92, 10.59], [10.84, 4.51, 5.35], [1.52, 3.76, 9.21], [6.0, 8.58, 5.55], [2.62, 4.23, 2.95], [8.53, 6.68, 9.91], [6.05, 5.85, 11.08], [4.15, 4.99, 9.44], [0.27, 10.52, 1.1], [8.4, 0.16, 5.0], [4.43, 10.11, 3.85], [4.21, 9.68, 7.76], [3.88, 4.41, 0.75], [8.73, 6.13, 1.39], [0.36, 7.67, 1.13], [2.49, 7.78, 8.16], [2.56, 10.38, 5.44], [0.62, 8.01, 6.4], [9.91, 7.63, 3.37], [4.69, 1.57, 1.07], [7.77, 9.06, 3.66], [9.75, 10.48, 10.29], [9.91, 6.57, 7.66], [0.83, 0.16, 3.62], [10.77, 8.63, 9.07], [8.53, 3.69, 3.47], [1.59, 1.62, 0.63], [3.42, 1.24, 3.87], [6.48, 1.52, 3.41], [0.26, 5.36, 2.44], [2.13, 6.19, 10.88], [6.75, 0.95, 8.47], [1.8, 8.57, 3.27], [4.54, 7.85, 10.12], [0.6, 0.67, 6.24], [7.59, 3.99, 9.39], [9.37, 1.65, 8.97], [7.13, 6.35, 3.25], [9.31, 8.78, 0.99], [6.6, 6.49, 8.25], [4.62, 5.29, 4.55], [3.63, 2.28, 9.93], [4.03, 6.72, 1.86], [4.27, 0.79, 6.31], [7.05, 9.22, 9.65], [3.12, 10.85, 1.72], [2.44, 2.28, 7.27], [10.1, 9.65, 5.49], [6.78, 8.24, 0.83], [4.52, 10.41, 10.63], [2.58, 5.19, 7.02], [10.35, 4.34, 11.06], [8.88, 10.1, 7.66], [5.88, 4.14, 2.27], [3.62, 7.92, 5.75], [9.61, 0.92, 3.09], [4.98, 3.04, 7.71], [7.09, 2.45, 5.81], [9.78, 2.02, 5.41], [0.3, 2.84, 2.63], [7.95, 4.94, 6.54], [1.52, 6.21, 4.52], [6.31, 10.81, 6.16], [1.63, 2.81, 4.99], [2.44, 11.02, 9.47]], "Ta": [[6.82, 7.25, 9.99], [5.91, 1.6, 7.0], [0.84, 4.23, 3.97], [10.14, 8.38, 7.31], [2.45, 1.23, 5.67], [7.7, 4.77, 2.17], [8.46, 0.01, 9.19], [8.15, 2.0, 4.28], [0.45, 7.19, 2.89], [4.94, 0.67, 2.7], [2.51, 10.25, 3.39], [6.26, 10.07, 0.11], [8.46, 5.41, 8.23], [11.04, 1.17, 1.72], [2.18, 6.95, 6.31], [4.26, 5.08, 2.77], [8.22, 7.84, 2.2], [10.45, 0.22, 4.9], [3.91, 6.21, 11.09]]}}, "density": {"method": "The volume that VASP's r²SCAN+rVV10 gave after the learned potential's quench.", "known_error": "It was 4% from the measured density (root mean square) in 45 oxide glasses and dense films.", "g_per_cm3": 6.91}, "thermal_conductivity": {"method": "Calculated by the harmonic theory of Allen and Feldman, in r²SCAN+rVV10 without spin, by our plane-wave PAW DFT code. That relaxed the cell's atoms again at its volume, to 0.003 eV/Å, and found its force constants by perturbation theory, at 500 eV and Γ. They were interpolated to 4×4×4 wavevectors, with the long-ranged forces of the Born charges. A mode's diffusivity sums its couplings to the others by the heat flux, and we gave that sum's delta function a Gaussian's standard deviation of 1.1 meV, which is four spacings of the lower half of the modes. The modes have Bose–Einstein statistics, and the structure is frozen at every temperature. Anharmonicity, the long free paths of sound waves, any electrons' heat and a film's interfaces are left out.", "known_error": "It usually reads low, and it failed its check on films. For about 55 bulk oxide glasses at room temperature, it gave a median 0.8 of the measured value, and 0.65 to 1.1 for eight in ten. About a quarter of those were measured as diffusivities, which we multiplied by our own heat capacities. For 19 oxide and nitride films the median was 0.8 too, but that range was 0.5 to 1.6, and it predicted the changes between one laboratory's films no better than assuming none. In–Zn and In–Ga–Zn oxides read 0.45 to 0.75, and no oxide of Hf or Zr could be checked. Other temperatures are nearly unchecked, and the cold values can be much lower still, as Si₃N₄'s was at 100 K.", "at_300_k_w_per_m_k": 0.725, "along_x_y_and_z_at_300_k_w_per_m_k": [0.736, 0.707, 0.731], "by_temperature_w_per_m_k": {"100 K": 0.376, "150 K": 0.51, "200 K": 0.605, "250 K": 0.674, "300 K": 0.725, "400 K": 0.79, "500 K": 0.828, "600 K": 0.851}}, "dielectric_response": {"method": "Perturbation theory in r²SCAN+rVV10 by our DFT code, on a shifted 2×2×2 mesh, with the ions' part from the harmonic modes at Γ. One soft mode can dominate that part in a cell.", "known_error": "These weren't themselves checked against measurements. In 356 oxide cells both constants were a median 2% above those of a method in VASP, whose static constant erred by about 25% against measured oxides. That one was 1.6 to 1.8 times too high for five of nine films with much La or Zr, and only 0.4 to 0.6 of the four highest measured constants, those of Nb₂O₅, SrTa₂O₆, LaLuO₃ and a bismuth borate.", "electronic_dielectric_constant": 4.5, "static_dielectric_constant": 24.3, "mean_born_charges_e": {"La": 4.49, "Nb": 6.5, "O": -2.51, "Ta": 6.06}}, "run_times": ["r²SCAN+rVV10 relaxation, perturbation theory with a field and Allen–Feldman sums in our DFT code (101 atoms): 590 s on 16 vCPUs (AMD EPYC)."]}